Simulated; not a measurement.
{"formula": "Ba2NiWO6", "space_group": "Fm-3m", "property": "vacancy", "of": {"defect": "Ba vacancy", "charge": 0}, "method": {"name": "r²SCAN+U (U = 2.4 eV on Ni and 3 eV on W) supercell, relaxed in a fixed cell", "program": "dft", "known_error": ""}, "notes": ["It is in an antiferromagnetic supercell of 80 atoms that repeats every 11.4 Å.", "In the compound the chemical potential of Ba is at most its element's, and wherever it is lower, the vacancy costs less by as much.", "Only the neutral defect was calculated, though in a crystal with a gap a charged one may cost less.", "The values leave out spin–orbit coupling.", "The remaining notes are on the crystal's structure and ground state.", "In our tests on oxides of divalent Mn or Ni, the gap in r²SCAN with a U was mostly too narrow, by up to 1.8 eV.", "r²SCAN+U can choose the wrong magnetic order, or give one to a crystal that really has none."], "caution": "Some of these results are doubtful; see the notes after them.", "structure": {"cell": {"a": 8.087}, "sites": [["Ba", "8c", 0.25, 0.25, 0.25], ["Ni", "4a", 0, 0, 0], ["W", "4b", 0.5, 0.5, 0.5], ["O", "24e", 0.2615, 0, 0]], "relaxed_in": "r²SCAN+U (U = 2.4 eV on Ni and 3 eV on W)", "starting_structure": "a measured one from the Crystallography Open Database"}, "values": {"formation_energy_with_its_atom_put_in_its_element_eV": 10.02, "element_as": "bcc Ba (space group Im-3m)", "change_of_net_moment_muB": 2.0}, "ground_state": {"method": "r²SCAN+U", "program": "dft", "energy_above_hull_meV_per_atom": 0, "magnetic_order": "antiferromagnetic"}, "notes_on_the_results": {"notes": ["Relaxing moves the nearest atoms: 12 O by 0.04 Å outwards.", "The crystal's gap in r²SCAN+U is 3.65 eV, and the vacancy leaves 2.0 empty states about 0.1 eV above the valence band.", "If Ba's charge in the crystal is +2, as was assumed, its vacancy leaves two holes. A U can hold them on single atoms, so relaxations were started with them on chosen atoms, and with none chosen. In the lowest, no single atom with a U takes up much of them. Every start ended in that state. No start put a lone hole on a single anion. Other placements may be lower.", "A learned potential (PET-OMat) gave DFT its first guess, and found no other low minimum by pushing the atoms around this vacancy. Two further starting structures for DFT had a new bond between two of the vacancy's anions. Those gave no clearly lower form. Also relaxed: the same site from a starting structure with bonded anions, 0.39 eV higher (its largest move is O's 1.46 Å and its shortest new contact is O–O at 1.48 Å); the same site from a starting structure with bonded anions, 0.79 eV higher (its largest move is O's 1.40 Å, its shortest new contact is O–O at 1.50 Å and its highest filled level lies about 0.7 eV above the valence band)."]}, "run_times": {"this_property": ["The learned potential PET-OMat, relaxations of a supercell with a vacancy (79 atoms, 1 defect position): 56 s on 16 vCPUs (AMD EPYC).", "r²SCAN+U relaxation in a fixed cell, 11 runs (2×2×2 k-mesh, spin-polarised): from 51 s (79 atoms, 5 steps) to 5.6 min (79 atoms, 16 steps) on 16 vCPUs (AMD EPYC), summing to 28 min.", "r²SCAN+U single point, 2 runs (20 atoms, spin-polarised): 15 s (32 k-points) and 19 s (64 k-points) on 4 vCPUs.", "r²SCAN+U single point (79 atoms, 16 k-points, spin-polarised): 86 s on 16 vCPUs (AMD EPYC).", "Together these used 8.1 vCPU-hours.", "Its runs, timed or not, include those on the perfect crystal, but not any shared ones behind its element's energy."]}}